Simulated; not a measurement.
{"material": "amorphous La₀.₇Si₀.₃O₁.₆₅ on monolayer MoSe₂", "family": "amorphous insulators on monolayer channels", "design": {"channel": "MoSe2", "host": "La", "guest": "Si", "share": 0.3, "nitrogen": 0}, "what": "one periodic stack of amorphous La₀.₇Si₀.₃O₁.₆₅ and monolayer MoSe₂, with two interfaces", "formula": "La30Mo12H8O75Se24Si13", "method": "A stack is periodic, with one perfect trigonal prismatic sheet of 12 formula units between the two faces of a film of the insulator. The film was melted and quenched alone by the learned potential PET-MAD, with every mass set to 25 u, and four hydrogens on each face, which extra anions balance (two H₂O in an oxide). Restraints kept it within 21 Å, the anions apart, and each hydrogen on an anion near its face. That potential, with D3's dispersion, laid the sheet on the film and set the stack's height. Then r²SCAN+rVV10 relaxed its atoms for up to about eight steps at Γ, and r²SCAN at one other k-point lined up the sheet and the film's middle by the potentials at their atoms. The insulator's edges are medians over 6 cells of the glass alone, which PET-MAD quenched and r²SCAN relaxed. They are from PBE0 with 1/ε∞ of exact exchange, in one snapshot of PET-MAD's zero-point and 300 K vibrations. The sheet is cut from the 2H crystal, as r²SCAN+rVV10 relaxes that. Its edges are the free sheet's in HSE06, each moved as spin–orbit coupling moves r²SCAN's. The code is our DFT code, but for the crystal, the spin–orbit shifts and the glass's ε∞, which are VASP's.", "check_against_measurements": {"summary": "This method failed its check, against 20 barriers for holes by photoemission on MoS₂ and WS₂ of one or more layers. A change of insulator was 1.31 eV off (root mean square), where 0.5 was allowed and predicting no change gives 1.28. The values were 1.0 eV off, and the worst, one each of TiO₂ and ZnO, 2.5 eV. Three changes of channel on silica were 0.95 eV off, against 0.57. Six conduction edges by internal photoemission were from 0.4 eV too low to 1.4 eV too high. These figures are from before hydrogen was tethered to the anions in the melt. The channel's gap, which the barrier for electrons subtracts, is unchecked, as are the density, the permittivity and the bonds.", "properties": {}}, "caveats": ["The barriers rest on the dipoles of the film's faces, which the potential and the assumed amount of hydrogen set, and the standard errors leave that out. The potential feels no long-range field, and nothing keeps a film unpolarised. So a stack's barriers are for the film's middle, between faces whose own can differ by 2 eV. An insulator that is grown on a sheet may meet it quite differently, and its screening of the sheet's gap isn't included.", "A stack has a gap if r²SCAN gives it over 0.3 eV at its one k-point. The others are averaged in, and the mean is unsound if they are the majority.", "By our own rule, a cell is partly crystallised if its cations' strongest Bragg peak is over half a perfect crystal's. Glassy ones have 0.15 to 0.4 of it, and some lie between.", "The hybrid's gaps of these glasses can miss those of real films by about 2 eV either way. Silica's is 9.9 eV against a measured 8.9 (Afanas'ev and Stesmans, 2000).", "The quick quench leaves defects in some films, such as molecules of water, or silicon with under four anions."], "this_stack": {"electron_barrier_ev": 3.436, "hole_barrier_ev": 0.793, "r2scan_gap_at_one_k_point_ev": 1.436}, "mean_of_all_stacks": {"electron_barrier_ev": 3.182, "hole_barrier_ev": 1.05, "percent_with_a_gap": 100.0}, "partly_crystallised": false, "strongest_bragg_peak_of_the_cations": 0.264, "closest_pair_across_without_hydrogen": {"atoms": "Se–O", "angstrom": 3.16}, "hydrogens_on_no_anion": 0, "oxygens_with_two_or_more_hydrogens": 1, "silicons_with_under_four_anions": 0, "quench_ps": 14.7, "structure_from_learned_potential": {"lattice_angstrom": [[11.46, 0.0, 0.0], [-5.73, 9.924, 0.0], [0.0, 0.0, 25.933]], "sites_fractional": [["Mo", 0.1457, 0.6689, 0.0498], ["Se", 0.8122, 0.3363, 0.9857], ["Se", 0.8107, 0.3352, 0.1125], ["Mo", 0.3092, 0.9999, 0.0501], ["Se", 0.9795, 0.6691, 0.986], ["Se", 0.9771, 0.6678, 0.113], ["Mo", 0.1452, 0.1691, 0.0498], ["Se", 0.8122, 0.8354, 0.9854], ["Se", 0.8103, 0.8355, 0.1124], ["Mo", 0.3106, 0.5021, 0.0492], ["Se", 0.98, 0.1699, 0.9853], ["Se", 0.9769, 0.1682, 0.1127], ["Mo", 0.4777, 0.8359, 0.0483], ["Se", 0.1449, 0.503, 0.9856], ["Se", 0.1442, 0.5017, 0.1135], ["Mo", 0.4777, 0.3376, 0.0501], ["Se", 0.1444, 0.0014, 0.9859], ["Se", 0.1437, 0.0014, 0.1138], ["Mo", 0.6445, 0.6678, 0.0483], ["Se", 0.312, 0.3365, 0.9862], ["Se", 0.3107, 0.3362, 0.1139], ["Mo", 0.811, 0.0025, 0.0485], ["Se", 0.4768, 0.6675, 0.9847], ["Se", 0.479, 0.67, 0.1111], ["Mo", 0.6434, 0.1682, 0.0489], ["Se", 0.3101, 0.8353, 0.9853], ["Se", 0.3127, 0.8349, 0.1135], ["Mo", 0.8106, 0.5024, 0.049], ["Se", 0.4727, 0.1684, 0.9879], ["Se", 0.4774, 0.1688, 0.1128], ["Mo", 0.9783, 0.8352, 0.0495], ["Se", 0.6439, 0.5005, 0.985], ["Se", 0.6456, 0.5038, 0.1133], ["Mo", 0.9793, 0.3359, 0.0492], ["Se", 0.6442, 0.0026, 0.9846], ["Se", 0.6443, 0.002, 0.1123], ["O", 0.739, 0.8969, 0.6472], ["Si", 0.9538, 0.9507, 0.3263], ["O", 0.8285, 0.7789, 0.4706], ["O", 0.4128, 0.0056, 0.8074], ["O", 0.4142, 0.8222, 0.3395], ["La", 0.8204, 0.3434, 0.4825], ["Si", 0.1767, 0.551, 0.4783], ["La", 0.4466, 0.8374, 0.4415], ["O", 0.5058, 0.7019, 0.232], ["Si", 0.7516, 0.793, 0.5214], ["O", 0.7889, 0.8801, 0.3275], ["La", 0.6238, 0.6465, 0.6245], ["O", 0.5684, 0.1775, 0.2293], ["O", 0.0439, 0.5119, 0.5121], ["O", 0.2221, 0.5214, 0.7655], ["La", 0.425, 0.2161, 0.825], ["O", 0.5048, 0.0442, 0.6297], ["O", 0.6378, 0.8102, 0.8547], ["La", 0.8337, 0.3993, 0.8536], ["O", 0.4257, 0.3722, 0.4781], ["O", 0.4965, 0.8188, 0.758], ["O", 0.2347, 0.7112, 0.5963], ["O", 0.991, 0.9124, 0.3823], ["La", 0.294, 0.972, 0.5864], ["O", 0.8275, 0.2971, 0.3864], ["O", 0.3202, 0.6961, 0.8612], ["O", 0.4404, 0.2131, 0.7281], ["O", 0.905, 0.1945, 0.6623], ["Si", 0.3619, 0.7334, 0.5626], ["O", 0.1028, 0.2638, 0.5423], ["O", 0.0144, 0.897, 0.281], ["O", 0.1464, 0.8584, 0.5007], ["O", 0.1491, 0.1318, 0.7587], ["O", 0.0619, 0.4235, 0.8622], ["Si", 0.0342, 0.9744, 0.7656], ["La", 0.4883, 0.0446, 0.7195], ["O", 0.3769, 0.4626, 0.3159], ["O", 0.9102, 0.9775, 0.797], ["O", 0.6104, 0.6526, 0.5286], ["La", 0.0428, 0.3981, 0.6075], ["La", 0.6352, 0.5319, 0.4589], ["La", 0.637, 0.471, 0.7406], ["O", 0.5993, 0.239, 0.4277], ["La", 0.3081, 0.3012, 0.6993], ["O", 0.6015, 0.1923, 0.8819], ["O", 0.624, 0.1911, 0.329], ["O", 0.2549, 0.4358, 0.636], ["O", 0.0689, 0.8764, 0.7997], ["O", 0.1677, 0.8062, 0.3267], ["Si", 0.0568, 0.7803, 0.2805], ["O", 0.4731, 0.7373, 0.6018], ["O", 0.4353, 0.8799, 0.5329], ["O", 0.2162, 0.1918, 0.8702], ["O", 0.8483, 0.5939, 0.8743], ["O", 0.2178, 0.1429, 0.6276], ["O", 0.4976, 0.3057, 0.2897], ["O", 0.2082, 0.6566, 0.4324], ["Si", 0.3297, 0.9003, 0.3397], ["O", 0.4282, 0.4103, 0.7854], ["La", 0.715, 0.858, 0.7346], ["La", 0.3498, 0.1536, 0.451], ["O", 0.7026, 0.6719, 0.7846], ["O", 0.8435, 0.806, 0.571], ["O", 0.5071, 0.4009, 0.6299], ["O", 0.7741, 0.5947, 0.6692], ["Si", 0.51, 0.1699, 0.2868], ["La", 0.6627, 0.0096, 0.5896], ["O", 0.5852, 0.758, 0.4124], ["O", 0.8603, 0.5568, 0.4201], ["La", 0.2217, 0.7925, 0.8033], ["O", 0.1557, 0.4072, 0.4541], ["Si", 0.0728, 0.25, 0.4816], ["Si", 0.4562, 0.3844, 0.3335], ["La", 0.0639, 0.7772, 0.4218], ["O", 0.1324, 0.1739, 0.4463], ["La", 0.9689, 0.6827, 0.5492], ["La", 0.006, 0.6877, 0.685], ["O", 0.0194, 0.1142, 0.3268], ["O", 0.7306, 0.9216, 0.5127], ["O", 0.6458, 0.0352, 0.4065], ["O", 0.0853, 0.5205, 0.6875], ["La", 0.3396, 0.3312, 0.5657], ["La", 0.8318, 0.769, 0.8551], ["O", 0.968, 0.9008, 0.7103], ["O", 0.374, 0.154, 0.5365], ["O", 0.6547, 0.3457, 0.8015], ["O", 0.0107, 0.5692, 0.775], ["La", 0.4598, 0.6244, 0.809], ["Si", 0.8311, 0.2203, 0.7114], ["Si", 0.0701, 0.4815, 0.7484], ["O", 0.5985, 0.4991, 0.3587], ["O", 0.7251, 0.0841, 0.7432], ["La", 0.3386, 0.6644, 0.6835], ["O", 0.7462, 0.4757, 0.5268], ["La", 0.8191, 0.9652, 0.4244], ["Si", 0.6695, 0.1792, 0.3885], ["La", 0.1679, 0.2992, 0.3674], ["O", 0.7755, 0.2403, 0.5636], ["O", 0.3792, 0.0268, 0.2992], ["O", 0.8339, 0.1666, 0.8556], ["O", 0.5188, 0.6231, 0.7035], ["O", 0.2573, 0.8196, 0.7159], ["O", 0.7478, 0.2935, 0.6932], ["O", 0.3487, 0.2646, 0.3704], ["La", 0.5574, 0.717, 0.3292], ["La", 0.6981, 0.3665, 0.6133], ["La", 0.626, 0.0022, 0.8418], ["O", 0.0684, 0.8406, 0.6174], ["O", 0.9173, 0.1879, 0.4662], ["O", 0.3125, 0.6172, 0.5158], ["La", 0.0386, 0.2198, 0.83], ["O", 0.9325, 0.5278, 0.6119], ["La", 0.9874, 0.9929, 0.6284], ["O", 0.9575, 0.3175, 0.7535], ["O", 0.9329, 0.6356, 0.2945], ["O", 0.3283, 0.9475, 0.3991], ["La", 0.7905, 0.4637, 0.3435], ["O", 0.13, 0.7893, 0.2258], ["H", 0.5471, 0.743, 0.1992], ["H", 0.4226, 0.6225, 0.2221], ["H", 0.5673, 0.0995, 0.2152], ["H", 0.1366, 0.8567, 0.202], ["H", 0.589, 0.175, 0.9183], ["H", 0.3363, 0.7136, 0.8976], ["H", 0.1458, 0.5086, 0.8637], ["H", 0.2163, 0.1874, 0.9072]]}, "structure_after_r2scan": {"lattice_angstrom": [[11.46, 0.0, 0.0], [-5.73, 9.924, 0.0], [0.0, 0.0, 25.933]], "sites_fractional": [["Mo", 0.1207, 0.708, 0.0501], ["Se", 0.788, 0.3753, 0.9853], ["Se", 0.7873, 0.3741, 0.1133], ["Mo", 0.2868, 0.041, 0.0509], ["Se", 0.9543, 0.7081, 0.9856], ["Se", 0.9532, 0.706, 0.1143], ["Mo", 0.1208, 0.2073, 0.0507], ["Se", 0.7891, 0.8738, 0.9855], ["Se", 0.787, 0.8746, 0.114], ["Mo", 0.2861, 0.5413, 0.0504], ["Se", 0.9567, 0.2081, 0.9853], ["Se", 0.9533, 0.2077, 0.1138], ["Mo", 0.4543, 0.8751, 0.0491], ["Se", 0.1213, 0.5423, 0.9855], ["Se", 0.1191, 0.5407, 0.1143], ["Mo", 0.4547, 0.3765, 0.0509], ["Se", 0.1199, 0.0395, 0.9869], ["Se", 0.1204, 0.0403, 0.1152], ["Mo", 0.6216, 0.7073, 0.0495], ["Se", 0.2875, 0.3757, 0.9869], ["Se", 0.2872, 0.3753, 0.1148], ["Mo", 0.7888, 0.0413, 0.0492], ["Se", 0.4539, 0.7065, 0.9857], ["Se", 0.4548, 0.7094, 0.1128], ["Mo", 0.6204, 0.2081, 0.0494], ["Se", 0.2867, 0.8755, 0.9856], ["Se", 0.289, 0.8745, 0.1138], ["Mo", 0.7874, 0.5413, 0.0493], ["Se", 0.4498, 0.2088, 0.9873], ["Se", 0.4553, 0.2087, 0.1146], ["Mo", 0.9542, 0.8736, 0.0508], ["Se", 0.6208, 0.5407, 0.985], ["Se", 0.6228, 0.5426, 0.1143], ["Mo", 0.9546, 0.3744, 0.0493], ["Se", 0.6215, 0.0407, 0.9853], ["Se", 0.6217, 0.0416, 0.1128], ["O", 0.7475, 0.9103, 0.6459], ["Si", 0.9688, 0.9242, 0.3276], ["O", 0.8271, 0.7595, 0.4725], ["O", 0.4198, 0.0165, 0.8029], ["O", 0.43, 0.7908, 0.3355], ["La", 0.8278, 0.333, 0.4815], ["Si", 0.1881, 0.5354, 0.478], ["La", 0.4693, 0.8143, 0.4409], ["O", 0.4873, 0.6382, 0.2325], ["Si", 0.7401, 0.7732, 0.52], ["O", 0.8037, 0.8485, 0.3265], ["La", 0.6218, 0.6421, 0.6251], ["O", 0.588, 0.1555, 0.2299], ["O", 0.0541, 0.5087, 0.5086], ["O", 0.236, 0.5607, 0.7702], ["La", 0.3989, 0.2055, 0.8195], ["O", 0.5256, 0.0479, 0.6361], ["O", 0.6396, 0.7966, 0.8645], ["La", 0.8145, 0.3774, 0.8499], ["O", 0.4352, 0.3428, 0.4761], ["O", 0.5209, 0.8457, 0.7677], ["O", 0.2418, 0.7155, 0.594], ["O", 0.0045, 0.8823, 0.3829], ["La", 0.3052, 0.9781, 0.6046], ["O", 0.8319, 0.2717, 0.3863], ["O", 0.3597, 0.7507, 0.8639], ["O", 0.4468, 0.2245, 0.7219], ["O", 0.971, 0.2061, 0.6657], ["Si", 0.3684, 0.7364, 0.5599], ["O", 0.0973, 0.2353, 0.5477], ["O", 0.0366, 0.8789, 0.2818], ["O", 0.1503, 0.8468, 0.4894], ["O", 0.1622, 0.1315, 0.7648], ["O", 0.0494, 0.4108, 0.866], ["Si", 0.0439, 0.973, 0.7671], ["La", 0.5534, 0.0985, 0.7254], ["O", 0.3796, 0.4263, 0.3172], ["O", 0.9187, 0.9694, 0.8009], ["O", 0.6035, 0.6292, 0.5288], ["La", 0.0557, 0.4042, 0.6066], ["La", 0.6378, 0.517, 0.4557], ["La", 0.6406, 0.4725, 0.7429], ["O", 0.6021, 0.1827, 0.4344], ["La", 0.3043, 0.3, 0.6953], ["O", 0.579, 0.1956, 0.8816], ["O", 0.6246, 0.1658, 0.3317], ["O", 0.2704, 0.4481, 0.6329], ["O", 0.0808, 0.8721, 0.7977], ["O", 0.1833, 0.7745, 0.323], ["Si", 0.0696, 0.7554, 0.2789], ["O", 0.4821, 0.7453, 0.5997], ["O", 0.4421, 0.879, 0.5283], ["O", 0.211, 0.2, 0.8729], ["O", 0.8042, 0.5595, 0.8763], ["O", 0.225, 0.1408, 0.6301], ["O", 0.4922, 0.2679, 0.287], ["O", 0.2259, 0.6297, 0.428], ["Si", 0.3457, 0.8688, 0.3366], ["O", 0.4356, 0.4147, 0.788], ["La", 0.7299, 0.8681, 0.7335], ["La", 0.3528, 0.1108, 0.4559], ["O", 0.7055, 0.6752, 0.7856], ["O", 0.834, 0.8024, 0.5707], ["O", 0.5113, 0.401, 0.6256], ["O", 0.7712, 0.587, 0.6701], ["Si", 0.5173, 0.1401, 0.2861], ["La", 0.6635, 0.0051, 0.5851], ["O", 0.5847, 0.7081, 0.4115], ["O", 0.8614, 0.53, 0.4171], ["La", 0.2431, 0.801, 0.7942], ["O", 0.1656, 0.3851, 0.4611], ["Si", 0.0727, 0.2261, 0.4864], ["Si", 0.4583, 0.3464, 0.3334], ["La", 0.0799, 0.7418, 0.4159], ["O", 0.1293, 0.1458, 0.4515], ["La", 0.9776, 0.6913, 0.5449], ["La", 0.0074, 0.6884, 0.6829], ["O", 0.0261, 0.0865, 0.3325], ["O", 0.7102, 0.8941, 0.5051], ["O", 0.6654, 0.0005, 0.398], ["O", 0.0971, 0.5251, 0.6874], ["La", 0.3496, 0.3228, 0.5614], ["La", 0.8249, 0.7577, 0.8571], ["O", 0.9771, 0.9111, 0.7104], ["O", 0.37, 0.1317, 0.5414], ["O", 0.6588, 0.3084, 0.7864], ["O", 0.0059, 0.5699, 0.7735], ["La", 0.4684, 0.6308, 0.8079], ["Si", 0.879, 0.2273, 0.7086], ["Si", 0.0814, 0.4955, 0.7493], ["O", 0.6036, 0.4606, 0.3568], ["O", 0.7738, 0.0962, 0.7415], ["La", 0.3449, 0.6753, 0.6797], ["O", 0.7542, 0.4673, 0.5247], ["La", 0.8436, 0.9508, 0.4242], ["Si", 0.6779, 0.1455, 0.3893], ["La", 0.1807, 0.2747, 0.3724], ["O", 0.7908, 0.2394, 0.5644], ["O", 0.3916, 0.9904, 0.2936], ["O", 0.8135, 0.1495, 0.8602], ["O", 0.5243, 0.6364, 0.706], ["O", 0.2582, 0.8196, 0.7064], ["O", 0.7943, 0.2916, 0.6834], ["O", 0.3552, 0.2284, 0.3723], ["La", 0.5717, 0.6893, 0.3281], ["La", 0.7131, 0.3719, 0.611], ["La", 0.5983, 0.9771, 0.8506], ["O", 0.0684, 0.8422, 0.6143], ["O", 0.9189, 0.1681, 0.4689], ["O", 0.3213, 0.6113, 0.5168], ["La", 0.0177, 0.2016, 0.8315], ["O", 0.9439, 0.5372, 0.6093], ["La", 0.9898, 0.0015, 0.6256], ["O", 0.989, 0.3288, 0.7552], ["O", 0.9433, 0.6121, 0.2918], ["O", 0.346, 0.9185, 0.3955], ["La", 0.798, 0.4354, 0.3408], ["O", 0.1323, 0.7613, 0.2217], ["H", 0.4866, 0.6814, 0.2003], ["H", 0.404, 0.5532, 0.2329], ["H", 0.5997, 0.0822, 0.2188], ["H", 0.1907, 0.8516, 0.2095], ["H", 0.5718, 0.1978, 0.9185], ["H", 0.3342, 0.7165, 0.8985], ["H", 0.129, 0.4949, 0.8581], ["H", 0.2276, 0.2243, 0.9088]]}, "definitions": "The barrier for holes is the channel's valence edge less the insulator's, and that for electrons is the insulator's conduction edge less the channel's. By our own rule, the glass's valence edge passes over one filled level for every 20 anions, which in oxides usually puts it 0.2 to 0.7 eV under the highest, and with nitrogen can put it further. Its conduction edge passes over up to as many empty levels that are spread over fewer than ten atoms.", "run_times": ["r²SCAN and HSE06 on the channel in our DFT code, 2 runs (3 to 12 atoms): 10 to 58 s each on 16 vCPUs (AMD EPYC).", "melt, quench and vibrations of the glass with PET-MAD, 6 runs (98 atoms): 1,743 to 2,119 s each on 4 vCPUs (AMD EPYC).", "r²SCAN relaxation of the glass in our DFT code, 6 runs (98 atoms): 202 to 848 s each on 16 vCPUs (AMD EPYC, Intel Xeon).", "levels of the glass in our DFT code, once with HSE06 and twice with dielectric-dependent PBE0, 6 runs (98 atoms): 207 to 514 s each on 16 vCPUs (AMD EPYC).", "melt and quench of the film with PET-MAD, 16 runs (126 atoms): 1,905 to 2,427 s each on 4 vCPUs (AMD EPYC).", "relaxation of the sheet on the film with PET-MAD and D3, 16 runs (162 atoms): 372 to 684 s each on 4 vCPUs (AMD EPYC).", "r²SCAN+rVV10 relaxation of the stack in our DFT code, 15 runs (162 atoms): 91 to 214 s each on 16 vCPUs (AMD EPYC, Intel Xeon).", "r²SCAN+rVV10 relaxation of the stack in our DFT code, with no result as it stopped with an error, 2 runs: 268 to 333 s each on 16 vCPUs (AMD EPYC)."]}